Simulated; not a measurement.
{"series": "Guests put into the same voids of amorphous Ru₇₂B₂₈, in which only the guest changes", "guest": "Si", "host": "amorphous Ru₇₂B₂₈", "what": "One extra Si atom, put in turn into each cell's roomiest void and the roomiest that lies 4.5 Å or more from that, and the lowest way that was found out of the place in which it comes to rest. That can be the site of a host atom, which it has pushed away. These are single hops, often uphill or with neighbours moving too, and not a path across the film.", "method": "Plane-wave PAW DFT in our DFT code, in neutral cells at the host's own lattice, with a Gaussian smearing of 0.1 eV and no vibrational terms. r²SCAN relaxed the atoms to about 0.025 eV/Å, and ran climbing-image elastic bands to 0.06, at the one k-point (¼, ¼, ¼) and without the program's default test that a top has only one unstable direction. Its energies are single points with a search for lower electronic states, on a shifted 2×2×2 mesh, with a smooth cutoff centred on 510 eV, and are extrapolated to no smearing. PBEsol and RPBE have the same structures, scaled to the host's volume in that functional, with no relaxation or search of their own, so a very low barrier can come out negative. They start from r²SCAN's state, or for a foreign guest from V to Ni afresh, with a moment on it.", "search": "The learned potential PET-MAD-S 1.6 let the guest fall, up to six times, to any lower state that it found within 2 Å or behind a barrier under 0.3 eV. It then pulled it in up to 16 directions until it rested in a well 2 Å or more away, and relaxed up to six of those paths. r²SCAN ran up to four of the lowest. From r²SCAN's start, another learned potential then made bands to up to 32 points around the guest, and r²SCAN ran up to three of the lowest. Where r²SCAN met a lower start, both searches proposed again from there, for up to six rounds in all. r²SCAN's lowest band from the last start that moves the guest 1.8 Å or more is given, with any that ends in a well preferred.", "definitions": "The solution energy is the cell's with the guest, less the host's and that of an atom of the guest's element. Where the host relaxed to a lower state once the guest was taken out, that state is the reference (host_settled_by_eV). The barrier is the path's top over its start, and the top over the element is the sum of those two. Any settling of the glass along the path counts in its top and end. An element's reference is its crystal, relaxed in each functional: diamond-type Si. A rate is (kT/h) exp(−barrier/kT), with that prefactor assumed, for a guest that is already at the start. It ignores the hop back, and so is no rate of diffusion. Neighbours lie within 0.45 Å of the sum of the two covalent radii. Charges and volumes are Bader's, and are null where the program warned of unstable basins at or beside the guest, and for Be, whose charges proved erratic. Moments are Hirshfeld's, and in a host that is otherwise no magnet a small one on the cell alone may be an artefact. atoms_near lists those within 3.6 Å of the guest, by their x, y and z from it in Å. band is at the one k-point, and gives each image's distance of the guest from its start in Å, and its energy in eV. Of the other bands, an unfinished one was usually stopped as too high, so its top is no saddle, and one to no well ends under 0.05 eV below its top. band's_warnings are the program's own codes. estimated_change_at_a_relaxed_volume_eV comes from the pressures and the bulk modulus, and isn't included in any value.", "lab_check": "This missed its check. In 16 scored cases in Pd–Cu–Si and Fe–Ni–B glasses, the main method's mean barrier was on average 58% from the measured activation energy of diffusion (as tabulated by Faupel et al., Rev. Mod. Phys., 2003), and too low in all, where our mark was 25%. So these single hops' barriers and rates shouldn't be taken for those of long-range diffusion. Changes between guests in one glass were off by a mean of 0.84 eV, or 95% of their measured size, and 29 of the 45 over 0.3 eV had the right sign. No solution energy was checked.", "known_errors": "Sites differ, so in nitrides and carbides a case's mean solution energy has a standard error of about 0.24 eV (34% of its typical size), and its mean barrier one of 0.23 eV (18%). In other hosts those are 0.16 eV (26%) and 0.18 eV (16%). A missed path leaves a barrier too high, and a missed site leaves a solution energy too high and usually its barrier too low. A settling of the glass that no run exposed counts as binding, and leaves a solution energy too low. The later rounds of the search lowered the first round's top by over 0.1 eV in 161 of 791 voids. In 5% of hops the motion across the top is chiefly the host's, so the barrier of the guest's own step may differ. In 15 cases, a search twice as hard from another seed moved 90 solution energies by a mean of 0.24 eV (31% of their mean size): 22 down and 14 up by over 0.1 eV, and at worst by 2.0. It moved 88 barriers by a mean of 0.29 eV (22% of their mean size): 22 down and 24 up by over 0.1 eV, and at worst by 2.5. It moved those 15 cases' mean barriers by a mean of 0.16 eV (12% of their mean size). Going from the one k-point to the mesh moved 1309 barriers of voids and vacancies by a mean of 0.05 eV (5% of their mean size), and a 3×3×3 mesh then moved 16 voids' barriers by a mean of 0.02 eV (1% of their mean size). VASP's r²SCAN, on the same structures, differed from 23 barriers by a mean of 0.005 eV (0.5% of their mean size). The test of a top's order left 13 voids' barriers unchanged, 12 of them in metallic glasses. Three more, in trial cells of nitrides, gave no comparison, as the repeat found a lower start. No larger cell was tried.", "the_host": {"cells": "3 periodic cells with no surface, chosen from four or five for a low energy and no strong Bragg peak, though so small a cell can be partly ordered or demixed. Learned potentials quenched them from the melt (NEP89, under 1 GPa, at about 10, 40 and 600 K/ps). The learned PET-MAD-S 1.6 annealed each briefly and kept whichever of 270 or more local disturbances, swaps of unlike atoms among them, lowered it, and r²SCAN relaxed it to about zero stress. Such a glass can still settle further, and a deposited film can be more porous, less pure or crystalline.", "atoms_in_a_cell": {"B": 30, "Ru": 78}, "in_r²SCAN_without_spin": {"density_g_cm3": 10.73, "one_cell's_rough_bulk_modulus_GPa": 310, "states_at_the_Fermi_level_per_eV_and_atom": 0.76, "mean_Bader_charges_e": {"B": -0.12, "Ru": 0.05}}}, "over_the_voids": {"solution_energy_eV": {"count": 6, "mean": {"r²SCAN": -0.66, "PBEsol": -0.75, "RPBE": -0.59}, "r²SCAN's_range": [-1.37, 0.11], "r²SCAN's_standard_error": 0.23, "methods'_agreement_beyond_0.05_eV": {"on_each_member's_sign": {"agree": 5, "disagree": 0, "too_close_to_tell": 1}, "on_each_pair's_order": {"agree": 13, "disagree": 1, "too_close_to_tell": 1}}}, "barrier_eV": {"count": 6, "mean": {"r²SCAN": 1.24, "PBEsol": 1.29, "RPBE": 1.12}, "r²SCAN's_range": [0.34, 1.75], "r²SCAN's_standard_error": 0.21, "methods'_agreement_beyond_0.05_eV": {"on_each_member's_sign": {"agree": 6, "disagree": 0}, "on_each_pair's_order": {"agree": 14, "disagree": 1}}}, "top_over_the_element_eV": {"count": 6, "mean": {"r²SCAN": 0.57, "PBEsol": 0.54, "RPBE": 0.53}, "r²SCAN's_range": [0.29, 0.95], "r²SCAN's_standard_error": 0.11, "methods'_agreement_beyond_0.05_eV": {"on_each_member's_sign": {"agree": 6, "disagree": 0}, "on_each_pair's_order": {"agree": 14, "disagree": 0, "too_close_to_tell": 1}}}}, "voids": [{"cell": 1, "solution_energy_eV": {"r²SCAN": -0.89, "PBEsol": -0.82, "RPBE": -0.77}, "barrier_eV": {"r²SCAN": 1.45, "PBEsol": 1.31, "RPBE": 1.29}, "top_over_the_element_eV": {"r²SCAN": 0.55, "PBEsol": 0.48, "RPBE": 0.53}, "end_over_start_eV": {"PBEsol": 1.12, "RPBE": 1.12}, "barrier_in_VASP_on_the_same_structures_eV": {"r²SCAN": 1.45}, "log10_of_the_hop's_rate_per_s": {"100 °C": {"r²SCAN": -6.7, "PBEsol": -4.8, "RPBE": -4.6, "spread": 2.1}, "400 °C": {"r²SCAN": 2.3, "PBEsol": 3.4, "RPBE": 3.5, "spread": 1.2}}, "in_r²SCAN": {"start's_distance_from_the_void_Å": 0.5, "at_the_start": {"neighbours": {"B": {"count": 1, "shortest_Å": 2.22, "mean_Å": 2.22}, "Ru": {"count": 7, "shortest_Å": 2.34, "mean_Å": 2.39}}, "charge_e": 0.82, "volume_Å³": 9.1, "moment_μB": 0.0, "atoms_near": "B 1.75 0.33 1.32; Ru 0.36 -1.89 1.34; Ru 1.17 2.05 -0.09; Ru 1.22 -0.23 -2.02; Ru -0.41 0.89 2.17; Ru -1.00 -1.71 -1.38; Ru -1.13 1.25 -1.74; Ru -2.43 -0.18 0.36; Ru -2.03 2.31 0.63; B -2.59 -0.34 -1.85; Ru 3.03 -1.29 0.69; B 2.67 1.62 -1.49; B -2.46 0.46 2.47"}, "host_atoms_displaced_over_1_Å_at_the_start": {"B": 1}, "rise_in_the_cell's_pressure_on_insertion_GPa": 3.24, "estimated_change_at_a_relaxed_volume_eV": {"solution_energy": -0.13, "barrier": -0.02}, "at_the_top": {"neighbours": {"B": {"count": 1, "shortest_Å": 2.33, "mean_Å": 2.33}, "Ru": {"count": 7, "shortest_Å": 2.25, "mean_Å": 2.47}}, "charge_e": 1.17, "volume_Å³": 8.8, "moment_μB": 0.0}, "moving_most_across_the_top": "the guest", "at_the_end": {"neighbours": {"B": {"count": 3, "shortest_Å": 2.24, "mean_Å": 2.33}, "Ru": {"count": 7, "shortest_Å": 2.26, "mean_Å": 2.48}}, "charge_e": 1.26, "volume_Å³": 8.2, "moment_μB": 0.0}, "jump_Å": 2.59, "neighbours_left_behind": 5, "other_atoms_that_moved_over_1_Å": ["B 1.2", "Ru 1.1", "B 1.1"], "band": [[0.0, 0.0], [0.1, 0.24], [0.3, 0.3], [0.4, 0.43], [0.5, 0.64], [1.0, 0.75], [1.6, 0.7], [2.0, 1.04], [2.4, 1.42], [2.5, 1.33], [2.6, 1.3]], "other_bands'_tops_eV": ["1.50", "1.32 (to no well)", "1.66 (unfinished)", "1.83 (unfinished)", "1.83 (unfinished)", "2.51 (unfinished)"], "moved_with_spin": false, "rise_in_the_cell's_pressure_from_start_to_top_GPa": 0.25}}, {"cell": 1, "solution_energy_eV": {"r²SCAN": -0.8, "PBEsol": -0.89, "RPBE": -0.71}, "barrier_eV": {"r²SCAN": 1.75, "PBEsol": 1.85, "RPBE": 1.62}, "top_over_the_element_eV": {"r²SCAN": 0.95, "PBEsol": 0.96, "RPBE": 0.91}, "end_over_start_eV": {"r²SCAN": 0.88, "PBEsol": 0.77, "RPBE": 0.76}, "log10_of_the_hop's_rate_per_s": {"100 °C": {"r²SCAN": -10.8, "PBEsol": -12.1, "RPBE": -9.0, "spread": 3.1}, "400 °C": {"r²SCAN": 0.0, "PBEsol": -0.7, "RPBE": 1.0, "spread": 1.7}}, "in_r²SCAN": {"start's_distance_from_the_void_Å": 0.2, "at_the_start": {"neighbours": {"Ru": {"count": 8, "shortest_Å": 2.24, "mean_Å": 2.44}}, "charge_e": 1.24, "volume_Å³": 7.8, "moment_μB": 0.0, "atoms_near": "Ru -0.46 1.42 1.67; Ru 1.03 -1.97 -0.36; Ru 0.62 0.26 -2.19; Ru 2.11 1.10 0.20; Ru -1.60 1.63 -0.81; Ru -2.06 -1.26 -0.41; Ru -0.45 -1.52 1.91; B -2.11 -0.27 1.51; B -0.44 -1.69 -2.26; Ru 2.04 -0.66 2.09; B 2.21 -1.12 -2.06; Ru 0.60 3.17 -0.28; B 1.66 1.72 2.32; Ru -1.87 -0.05 -2.97; B -3.17 0.14 -1.49; B -0.89 1.96 -2.80"}, "host_atoms_displaced_over_1_Å_at_the_start": {}, "rise_in_the_cell's_pressure_on_insertion_GPa": 2.96, "estimated_change_at_a_relaxed_volume_eV": {"solution_energy": -0.11, "barrier": -0.05}, "at_the_top": {"neighbours": {"B": {"count": 1, "shortest_Å": 2.25, "mean_Å": 2.25}, "Ru": {"count": 8, "shortest_Å": 2.22, "mean_Å": 2.49}}, "charge_e": 1.5, "volume_Å³": 7.3, "moment_μB": 0.0, "atoms_near": "Ru -0.04 -1.56 -1.57; B 1.06 -1.95 0.35; Ru 1.76 0.13 1.43; Ru -1.41 1.82 0.18; Ru -2.00 -0.98 0.70; Ru 1.30 1.84 -0.72; B 0.68 2.10 1.33; Ru -0.60 0.66 2.54; Ru 2.44 -0.58 -1.28; Ru -0.43 0.91 -2.73; Ru -0.01 -1.86 2.40; B -3.23 0.73 0.21; B 1.13 -0.55 -3.09; Ru -2.96 -0.69 -1.72; Ru -0.62 -3.44 0.26"}, "moving_most_across_the_top": "Ru, 2.3 Å from the guest", "at_the_end": {"neighbours": {"Ru": {"count": 8, "shortest_Å": 2.45, "mean_Å": 2.59}}, "charge_e": 0.71, "volume_Å³": 10.7, "moment_μB": 0.0}, "jump_Å": 3.09, "neighbours_left_behind": 5, "other_atoms_that_moved_over_1_Å": ["B 2.0", "Ru 1.2"], "band": [[0.0, 0.0], [0.4, 0.55], [1.1, 1.6], [1.6, 1.8], [2.0, 1.68], [1.9, 1.51], [2.1, 1.58], [2.5, 1.4], [2.8, 0.84], [3.1, 0.73], [3.1, 0.78]], "band's_warnings": ["neb_end_point"], "other_bands'_tops_eV": ["1.92", "2.10", "2.01 (unfinished)", "2.04 (unfinished)", "2.12 (unfinished)"], "moved_with_spin": false, "rise_in_the_cell's_pressure_from_start_to_top_GPa": 0.61}}, {"cell": 2, "solution_energy_eV": {"r²SCAN": 0.11, "PBEsol": 0.03, "RPBE": 0.15}, "barrier_eV": {"r²SCAN": 0.34, "PBEsol": 0.35, "RPBE": 0.27}, "top_over_the_element_eV": {"r²SCAN": 0.45, "PBEsol": 0.38, "RPBE": 0.43}, "end_over_start_eV": {"r²SCAN": -0.07, "PBEsol": 0.07, "RPBE": -0.06}, "log10_of_the_hop's_rate_per_s": {"100 °C": {"r²SCAN": 8.3, "PBEsol": 8.2, "RPBE": 9.2, "spread": 1.0}, "400 °C": {"r²SCAN": 10.6, "PBEsol": 10.6, "RPBE": 11.1, "spread": 0.5}}, "in_r²SCAN": {"start's_distance_from_the_void_Å": 0.3, "at_the_start": {"neighbours": {"B": {"count": 2, "shortest_Å": 2.13, "mean_Å": 2.18}, "Ru": {"count": 7, "shortest_Å": 2.25, "mean_Å": 2.37}}, "charge_e": 1.36, "volume_Å³": 7.2, "moment_μB": 0.0, "atoms_near": "B 0.12 -1.94 0.87; B 1.54 0.16 -1.61; Ru -1.39 1.66 0.63; Ru -0.59 0.22 -2.18; Ru 2.14 -0.73 0.43; Ru -2.07 -1.16 -0.14; Ru 0.08 -0.39 2.36; Ru 1.46 1.97 0.17; Ru 0.26 -2.24 -1.20; B 0.24 2.69 1.80; B -1.69 -2.10 2.00; Ru -2.57 -0.19 2.25; Ru -0.65 3.21 -1.41; Ru 2.35 0.95 2.51"}, "host_atoms_displaced_over_1_Å_at_the_start": {}, "rise_in_the_cell's_pressure_on_insertion_GPa": 3.02, "estimated_change_at_a_relaxed_volume_eV": {"solution_energy": -0.11, "barrier": -0.02}, "at_the_top": {"neighbours": {"B": {"count": 1, "shortest_Å": 2.14, "mean_Å": 2.14}, "Ru": {"count": 8, "shortest_Å": 2.25, "mean_Å": 2.48}}, "charge_e": 1.24, "volume_Å³": 7.9, "moment_μB": 0.0, "atoms_near": "B 0.43 -2.07 0.35; Ru -1.45 1.71 0.03; Ru 0.41 -0.66 2.11; Ru 0.12 0.29 -2.31; Ru -1.86 -1.27 -0.76; Ru 2.25 -0.82 -0.22; Ru 1.57 1.91 -0.33; Ru -2.14 -0.25 1.79; Ru 0.47 -2.31 -1.76; B -1.39 -2.20 1.43; B 0.68 2.74 1.42; B 2.15 0.20 -2.47; Ru 2.56 0.81 1.95; Ru -1.31 2.26 2.46"}, "moving_most_across_the_top": "the guest", "at_the_end": {"neighbours": {"B": {"count": 1, "shortest_Å": 2.15, "mean_Å": 2.15}, "Ru": {"count": 8, "shortest_Å": 2.3, "mean_Å": 2.5}}, "charge_e": 1.05, "volume_Å³": 8.7, "moment_μB": 0.0}, "jump_Å": 2.3, "neighbours_left_behind": 5, "other_atoms_that_moved_over_1_Å": ["B 1.1"], "band": [[0.0, 0.0], [0.2, 0.22], [0.6, 0.4], [0.9, 0.32], [1.2, 0.15], [1.5, 0.16], [2.1, 0.09], [2.2, 0.25], [2.2, 0.26], [2.3, 0.05]], "other_bands'_tops_eV": ["0.40", "0.60", "0.73", "0.96", "0.73 (unfinished)", "0.73 (unfinished)"], "moved_with_spin": false, "rise_in_the_cell's_pressure_from_start_to_top_GPa": 0.27}}, {"cell": 2, "took_the_site_of_a_host_atom": "B", "solution_energy_eV": {"r²SCAN": -0.12, "PBEsol": -0.12, "RPBE": -0.11}, "barrier_eV": {"r²SCAN": 0.97, "PBEsol": 0.97, "RPBE": 0.86}, "top_over_the_element_eV": {"r²SCAN": 0.85, "PBEsol": 0.85, "RPBE": 0.75}, "end_over_start_eV": {"r²SCAN": -0.33, "PBEsol": -0.39, "RPBE": -0.32}, "log10_of_the_hop's_rate_per_s": {"100 °C": {"r²SCAN": -0.2, "PBEsol": -0.2, "RPBE": 1.3, "spread": 1.5}, "400 °C": {"r²SCAN": 5.9, "PBEsol": 5.9, "RPBE": 6.7, "spread": 0.8}}, "in_r²SCAN": {"start's_distance_from_the_void_Å": 3.8, "at_the_start": {"neighbours": {"B": {"count": 2, "shortest_Å": 2.34, "mean_Å": 2.37}, "Ru": {"count": 7, "shortest_Å": 2.31, "mean_Å": 2.53}}, "charge_e": 1.08, "volume_Å³": 9.1, "moment_μB": 0.0, "atoms_near": "Ru 0.33 -0.14 2.28; B 0.24 -1.90 -1.34; Ru 0.90 0.05 -2.19; B -2.20 0.66 -0.67; Ru -0.71 2.22 -0.70; Ru -1.87 -1.56 -0.65; B 2.44 0.24 -0.65; Ru 0.44 -2.41 0.66; Ru -2.01 0.72 1.39; Ru 0.19 2.44 1.74; Ru 2.05 2.21 -0.71; B -0.96 -1.33 -2.66; Ru 2.75 0.54 1.42; Ru -1.78 0.55 -2.60; Ru 2.70 -1.75 -0.40; B 0.82 2.31 -2.40; Ru -1.44 -2.07 2.46; B -1.93 2.84 1.08"}, "host_atoms_displaced_over_1_Å_at_the_start": {"B": 2}, "rise_in_the_cell's_pressure_on_insertion_GPa": 3.7, "estimated_change_at_a_relaxed_volume_eV": {"solution_energy": -0.17, "barrier": -0.05}, "at_the_top": {"neighbours": {"B": {"count": 1, "shortest_Å": 2.08, "mean_Å": 2.08}, "Ru": {"count": 5, "shortest_Å": 2.26, "mean_Å": 2.29}}, "charge_e": 1.54, "volume_Å³": 7.5, "moment_μB": 0.0, "atoms_near": "B -0.85 1.33 -1.35; Ru -0.64 -0.71 -2.05; Ru 1.56 -1.67 0.07; Ru -1.17 1.87 0.63; Ru 1.48 1.01 1.45; Ru -0.34 -1.18 1.96; B 2.23 1.01 -0.64; B 1.52 -1.19 -1.98; Ru -2.83 0.56 -1.01; Ru -1.44 -2.83 0.01; Ru 1.63 0.84 -2.69; B -2.95 -1.38 0.21; Ru -2.94 0.25 1.67; Ru -0.67 1.18 3.14; Ru 0.32 3.10 -1.56; B 1.32 -0.56 3.19"}, "moving_most_across_the_top": "the guest", "at_the_end": {"neighbours": {"B": {"count": 2, "shortest_Å": 2.24, "mean_Å": 2.25}, "Ru": {"count": 8, "shortest_Å": 2.24, "mean_Å": 2.44}}, "charge_e": 1.33, "volume_Å³": 7.3, "moment_μB": 0.0}, "jump_Å": 2.53, "neighbours_left_behind": 4, "other_atoms_that_moved_over_1_Å": ["B 1.8", "B 1.4"], "band": [[0.0, 0.0], [0.1, 0.3], [0.3, 0.7], [0.8, 1.0], [1.5], [2.0, 0.93], [2.4, 0.55], [2.5, 0.13], [2.5, 0.03]], "other_bands'_tops_eV": ["1.56", "1.98", "1.55 (unfinished)", "1.68 (unfinished)", "1.87 (unfinished)"], "proposed_paths_that_gave_no_band": 1, "moved_with_spin": false, "rise_in_the_cell's_pressure_from_start_to_top_GPa": 0.51}}, {"cell": 3, "solution_energy_eV": {"r²SCAN": -0.9, "PBEsol": -1.21, "RPBE": -0.89}, "barrier_eV": {"r²SCAN": 1.26, "PBEsol": 1.48, "RPBE": 1.2}, "top_over_the_element_eV": {"r²SCAN": 0.36, "PBEsol": 0.27, "RPBE": 0.31}, "end_over_start_eV": {"r²SCAN": 0.23, "PBEsol": 0.56, "RPBE": 0.3}, "log10_of_the_hop's_rate_per_s": {"100 °C": {"r²SCAN": -4.2, "PBEsol": -7.2, "RPBE": -3.3, "spread": 3.9}, "400 °C": {"r²SCAN": 3.7, "PBEsol": 2.0, "RPBE": 4.2, "spread": 2.2}}, "in_r²SCAN": {"start's_distance_from_the_void_Å": 0.3, "at_the_start": {"neighbours": {"B": {"count": 3, "shortest_Å": 2.16, "mean_Å": 2.28}, "Ru": {"count": 8, "shortest_Å": 2.31, "mean_Å": 2.52}}, "charge_e": 1.05, "volume_Å³": 8.5, "moment_μB": 0.0, "atoms_near": "B -1.36 -1.66 -0.25; Ru 1.96 0.07 1.21; B 1.33 1.89 0.23; B -0.48 2.27 0.40; Ru -2.01 0.79 1.12; Ru 0.29 1.77 -1.69; Ru 0.05 -1.58 -1.91; Ru 0.41 -2.43 0.59; Ru -1.91 0.25 -1.66; Ru -0.28 -0.77 2.56; Ru 2.23 -0.08 -1.61; Ru 0.50 1.89 2.36; B 1.85 -2.47 -1.44; Ru -2.20 2.65 -0.85"}, "host_atoms_displaced_over_1_Å_at_the_start": {}, "rise_in_the_cell's_pressure_on_insertion_GPa": 1.97, "estimated_change_at_a_relaxed_volume_eV": {"solution_energy": -0.06, "barrier": -0.09}, "at_the_top": {"neighbours": {"B": {"count": 1, "shortest_Å": 2.15, "mean_Å": 2.15}, "Ru": {"count": 8, "shortest_Å": 2.21, "mean_Å": 2.61}}, "volume_Å³": 8.9, "moment_μB": 0.0, "atoms_near": "B -0.17 -2.10 0.40; Ru -1.19 1.10 1.51; Ru 0.84 -1.45 -1.56; Ru 1.28 1.46 -1.50; B 0.54 2.37 0.43; Ru -1.05 0.38 -2.30; Ru 0.62 -0.87 2.40; Ru -1.96 -1.84 -0.79; B 2.26 1.76 0.32; Ru 2.74 -0.14 1.11; Ru -1.25 2.61 -0.75; Ru 1.80 -2.59 0.50; Ru -3.19 0.53 -0.35; Ru 1.50 1.88 2.40; Ru -1.45 -2.65 1.90"}, "moving_most_across_the_top": "the guest", "at_the_end": {"neighbours": {"B": {"count": 1, "shortest_Å": 2.2, "mean_Å": 2.2}, "Ru": {"count": 8, "shortest_Å": 2.29, "mean_Å": 2.48}}, "charge_e": 1.05, "volume_Å³": 8.7, "moment_μB": 0.0}, "jump_Å": 2.53, "neighbours_left_behind": 6, "other_atoms_that_moved_over_1_Å": ["B 2.1", "Ru 1.7", "B 1.0"], "band": [[0.0, 0.0], [0.1, 0.16], [0.2, 0.3], [0.2, 0.38], [0.3, 0.32], [0.4, 0.75], [1.0, 1.16], [1.5, 1.08], [1.8, 0.85], [2.3, 0.38], [2.5, 0.06]], "other_bands'_tops_eV": ["1.43 (unfinished)", "1.48 (unfinished)", "1.59 (unfinished)", "1.76 (unfinished)", "1.90 (unfinished)"], "moved_with_spin": false, "rise_in_the_cell's_pressure_from_start_to_top_GPa": 1.27}}, {"cell": 3, "solution_energy_eV": {"r²SCAN": -1.37, "PBEsol": -1.49}, "barrier_eV": {"r²SCAN": 1.66, "PBEsol": 1.79, "RPBE": 1.51}, "top_over_the_element_eV": {"r²SCAN": 0.29, "PBEsol": 0.3, "RPBE": 0.27}, "end_over_start_eV": {"r²SCAN": 0.53, "PBEsol": 0.43, "RPBE": 0.45}, "log10_of_the_hop's_rate_per_s": {"100 °C": {"r²SCAN": -9.5, "PBEsol": -11.3, "RPBE": -7.4, "spread": 3.9}, "400 °C": {"r²SCAN": 0.7, "PBEsol": -0.3, "RPBE": 1.9, "spread": 2.2}}, "host_settled_by_eV": {"r²SCAN": 0.11}, "in_r²SCAN": {"start's_distance_from_the_void_Å": 0.4, "at_the_start": {"neighbours": {"B": {"count": 1, "shortest_Å": 2.38, "mean_Å": 2.38}, "Ru": {"count": 9, "shortest_Å": 2.29, "mean_Å": 2.52}}, "charge_e": 0.98, "volume_Å³": 8.8, "moment_μB": 0.0, "atoms_near": "Ru -1.81 1.01 0.98; Ru -1.24 -1.17 -1.63; B -1.96 -1.16 0.68; Ru 1.35 1.93 -0.40; Ru 1.51 -1.03 -1.62; Ru 0.31 -2.46 0.37; Ru 2.07 -0.56 1.32; Ru 0.61 1.39 2.20; Ru -0.56 -1.02 2.46; Ru 0.07 1.04 -2.59; B -0.26 2.76 0.93; Ru -1.28 2.72 -1.02; B 2.37 1.01 -2.27; B 1.19 -2.40 2.25; B 0.04 -2.66 -2.29"}, "host_atoms_displaced_over_1_Å_at_the_start": {}, "rise_in_the_cell's_pressure_on_insertion_GPa": 2.59, "estimated_change_at_a_relaxed_volume_eV": {"solution_energy": -0.1, "barrier": -0.12}, "at_the_top": {"neighbours": {"B": {"count": 1, "shortest_Å": 2.28, "mean_Å": 2.28}, "Ru": {"count": 7, "shortest_Å": 2.26, "mean_Å": 2.5}}, "charge_e": 1.09, "volume_Å³": 9.6, "moment_μB": 0.0, "atoms_near": "Ru -0.69 1.91 0.98; Ru 0.00 -0.63 -2.17; B -2.24 -0.20 0.42; Ru 1.44 -1.82 0.11; Ru 0.58 -0.23 2.29; Ru -1.85 1.19 -1.34; Ru -0.93 -2.34 1.13; Ru -2.23 -1.62 -1.11; Ru 2.60 -0.34 -1.82; Ru -2.03 -0.21 2.54; Ru 3.06 0.19 1.16; B 2.24 -1.66 2.03; Ru 1.13 1.73 -2.76; Ru 1.72 2.15 2.12; B 1.25 -2.22 -2.47; Ru -0.25 3.36 -1.18"}, "moving_most_across_the_top": "the guest", "at_the_end": {"neighbours": {"Ru": {"count": 8, "shortest_Å": 2.29, "mean_Å": 2.44}}, "charge_e": 0.95, "volume_Å³": 8.7, "moment_μB": 0.0}, "jump_Å": 2.19, "neighbours_left_behind": 6, "other_atoms_that_moved_over_1_Å": ["B 2.3", "B 1.9", "Ru 1.5"], "band": [[0.0, 0.0], [0.0, 0.2], [0.1, 0.21], [0.4, 0.45], [1.4, 1.52], [1.9, 1.35], [2.1, 1.36], [2.4, 1.12], [2.3, 0.91], [2.2, 0.72], [2.2, 0.48]], "other_bands'_tops_eV": ["1.55", "2.07 (unfinished)", "2.21 (unfinished)", "2.22 (unfinished)", "2.26 (unfinished)", "2.49 (unfinished)"], "moved_with_spin": false, "rise_in_the_cell's_pressure_from_start_to_top_GPa": 1.36}}], "run_times": ["a search for paths on the learned potential PET-MAD-S 1.6 (109 atoms): 4,494 s on 16 vCPUs (AMD EPYC).", "r²SCAN relaxations and elastic bands in our DFT code, for a guest in a void, 19 runs (109 atoms): 50 to 131 s each on one H100.", "searches for saddles and their ends with a learned potential, and not DFT, 8 runs (109 atoms): 41 to 168 s each on one shared H100.", "a search for paths on the learned potential PET-MAD-S 1.6, 5 runs (109 atoms): 1,721 to 3,980 s each on 4 vCPUs (AMD EPYC).", "searches for lower electronic states, and single points in r²SCAN, PBEsol and RPBE, in our DFT code, 8 runs (108 to 109 atoms): 30 to 88 s each on one H100.", "r²SCAN relaxation of an element's crystal in our DFT code (2 atoms): 6 s on 8 vCPUs (AMD EPYC).", "PBEsol relaxation of an element's crystal in our DFT code (2 atoms): 5 s on 8 vCPUs (AMD EPYC).", "RPBE relaxation of an element's crystal in our DFT code (2 atoms): 6 s on 8 vCPUs (AMD EPYC).", "searches for lower electronic states, and single points in r²SCAN, PBEsol and RPBE, in our DFT code, 2 runs (108 atoms): 33 to 41 s each on one H200."]}